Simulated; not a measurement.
{"series": "NiI*, on the clean faces of conductors", "what_changes": "the face", "about": "These values are gathered from the members' own records, and the series may have further members that aren't given here. A pair of members is compared in the methods that have both. The methods disagree on it if two put it in opposite orders, each by more than any stated margin, and it's otherwise too close to tell if one is within that margin. Signs are counted likewise. A percentage is null where the mean size is within the margin. Agreement between methods doesn't show that they're right.", "quantities": [{"quantity": "the energy of Ni(solid) + HI(g) → NiI* + 0.5 H2(g), in eV", "methods_and_checks": ["Plane-wave PAW DFT. rev-vdW-DF2 made the structures and vibrations, from starts that learned potentials proposed, and r²SCAN+rVV10, optB88-vdW and RPBE are single points on those structures. optB88-vdW is close kin to rev-vdW-DF2, so their agreement shows little, and RPBE has no dispersion, so it binds large fragments too weakly. A star marks what is adsorbed. Each fragment is alone in its cell on a clean face, where a film that grows is crowded and rough. Energies are electronic, with no zero-point energy unless they say so. Against 9 binding energies of H, O and small molecules on Ru, Rh and Ir, derived from measurements, the mean absolute error was 0.33 eV (29% of the mean size) in rev-vdW-DF2, 0.49 (43%) in r²SCAN+rVV10, 0.33 (29%) in optB88-vdW and 0.29 (25%) in RPBE. In rev-vdW-DF2, all of them were too strong. RPBE's error is mostly that of NH₃ and two alkanes, which it binds too weakly or not at all. In rev-vdW-DF2, 7 differences between them of over 0.2 eV (0.61 on average) were 25% off, and 100% had the right sign. So rev-vdW-DF2 missed our pass mark (0.2 eV and 25%, with differences under 50% off and 85% right in sign). Trends between faces are barely tested. No measured case had a halogen, a precursor or a large ligand, or was on Mo or a compound. In all 26 whole reactions that were checked against tabulated enthalpies (of metal halides, carbonyls and RuO₄), all four methods put the way from the gaseous precursor to the film too far uphill, by a mean 1.6 to 1.9 eV a molecule (47% to 57% of the mean size). Their spread doesn't show this error, and how it's shared among the steps is unknown."], "members": [{"member": "Ni(111)", "rev-vdW-DF2": -0.94, "r²SCAN+rVV10": -1.07, "optB88-vdW": -1.0, "RPBE": -0.46}, {"member": "NiAl(100)", "rev-vdW-DF2": -2.54, "r²SCAN+rVV10": -2.53, "optB88-vdW": -2.64, "RPBE": -2.28}, {"member": "NiAl(110)", "rev-vdW-DF2": -0.82, "r²SCAN+rVV10": -0.77, "optB88-vdW": -0.91, "RPBE": -0.49}, {"member": "NiSi(010)", "rev-vdW-DF2": -2.17, "r²SCAN+rVV10": -2.32, "optB88-vdW": -2.14, "RPBE": -1.75}, {"member": "NiSi(111)", "rev-vdW-DF2": -2.28, "r²SCAN+rVV10": -2.45, "optB88-vdW": -2.28, "RPBE": -1.95}, {"member": "NiSi₂(111)", "rev-vdW-DF2": -1.73, "r²SCAN+rVV10": -1.8, "optB88-vdW": -1.73, "RPBE": -1.47}, {"member": "Ni₂Al₃(10-11)", "rev-vdW-DF2": -2.54, "r²SCAN+rVV10": -2.56, "optB88-vdW": -2.66, "RPBE": -2.35}, {"member": "δ-Ni₂Si(100)", "rev-vdW-DF2": -2.14, "r²SCAN+rVV10": -2.23, "optB88-vdW": -2.12, "RPBE": -1.75}], "agreement": {"margin": 0.05, "all methods but RPBE": {"on_each_member's_sign": {"agree": 8, "disagree": 0}, "on_each_pair's_order": {"agree": 26, "disagree": 0, "too_close_to_tell": 2}}, "all methods": {"on_each_member's_sign": {"agree": 8, "disagree": 0}, "on_each_pair's_order": {"agree": 25, "disagree": 0, "too_close_to_tell": 3}}, "r²SCAN+rVV10 against rev-vdW-DF2": {"on_each_member's_sign": {"agree": 8, "disagree": 0}, "on_each_pair's_order": {"agree": 26, "disagree": 0, "too_close_to_tell": 2}, "mean_difference": -0.0713, "mean_absolute_difference_as_percent_of_the_mean_size": 4.6, "mean_absolute_difference_in_changes_between_members_as_percent_of_their_mean_size": 12.4}, "optB88-vdW against rev-vdW-DF2": {"on_each_member's_sign": {"agree": 8, "disagree": 0}, "on_each_pair's_order": {"agree": 26, "disagree": 0, "too_close_to_tell": 2}, "mean_difference": -0.04, "mean_absolute_difference_as_percent_of_the_mean_size": 2.8, "mean_absolute_difference_in_changes_between_members_as_percent_of_their_mean_size": 9.1}, "RPBE against rev-vdW-DF2": {"on_each_member's_sign": {"agree": 8, "disagree": 0}, "on_each_pair's_order": {"agree": 25, "disagree": 0, "too_close_to_tell": 3}, "mean_difference": 0.333, "mean_absolute_difference_as_percent_of_the_mean_size": 17.5, "mean_absolute_difference_in_changes_between_members_as_percent_of_their_mean_size": 14.8}}}]}